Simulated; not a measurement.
{"film": "amorphous In–Ga–Zn oxide (In:Ga:Zn = 1:4:1)", "defect": "one added H", "series": "Added H atoms in amorphous In–Ga–Zn oxide (In:Ga:Zn = 1:4:1), from site to site", "method": "Plane-wave PAW DFT in our DFT code, at the one k-point (¼, ¼, ¼) and at the film's own fixed lattice. r²SCAN found the structures, with the middle of a smooth cutoff at 330 eV in the searches and then at 540 eV. HSE06, DD-PBE0 and HISS are single points at those structures, at 510 eV. DD-PBE0 has 1/ε∞ = 0.294 of exact exchange, by the film's calculated ε∞, and HISS is a double range-separated hybrid. An even number of electrons was relaxed without spin, and then tested for a lower magnetic state in r²SCAN, but in the hybrids only at saddles with a narrow gap. \"HSE06, relaxed\" is no single point, but has each structure converged again in HSE06. At each charge DFT relaxed starting structures about the site, and for a full shell that stayed there a learned potential proposed more. The lowest form at the site was taken, which needn't be the lowest in the cell. Where hops were searched, it then settled, step by step, into any lower minimum that it reaches with its electrons kept, either over less than 0.2 eV or, if that minimum is no hop away, by a way no higher than its lowest hop. Values are for the settled form unless they say otherwise. H was searched throughout one sphere, of radius 3.5 Å about an O, so its forms lie at different places. At +1 it's a hydroxyl. At −1 it was searched as H⁻ on metal, and separately as a hydroxyl beside two electrons that metals trap within 4.2 Å of the H, and a level takes the lower of those in each method unless it says otherwise. That second search mostly began by drawing two metals together as the O between them made way. It had no learned potential, hops or settling, so how fast its form arises is unknown, and charge 0 wasn't started from it. A formation energy has the Fermi level at the conduction edge, counts O from ½O₂ and H from ½H₂ at rest, and has Kumagai and Oba's correction for a charge's images. A level (q/q′) is the Fermi level at which those charges tie. Levels are counted from the same method's conduction edge in the perfect cell, with its atoms at rest, so a negative one is in the gap and a positive one in the band. That edge is at Γ, from a 2×2×2 mesh. Electrons that spread over more than a quarter of the atoms are the band's, and give no value. Atoms' shares and charges, lengths and harmonic wavenumbers are r²SCAN's. A free energy adds the ideal gas and three modes for each atom that comes or goes, and no other change in the film's vibrations or edges. To see whether the glass itself had relaxed, each full shell's form was undone, with any missing O put back in the best of up to 25 holes. A form one hop away wasn't, and may include such a gain. It's the end of one of the lowest few hops, and others may end lower. In, Ga and Zn count as bonded to O within 2.65, 2.35 and 2.5 Å, and to H within 2.45, 2.2 and 2.25. A bond to O is broken or made if it passes that by 0.15 Å on both sides. Coordinates are in Å from the O, the vacant site, the H or the middle of two H.", "film's_making": "The film is modelled by 8 cubic, periodic and stoichiometric cells of 174 atoms, with no surface and no hydrogen of their own. A learned potential cooled each from a melt, at 10 K/ps from 1,900 to 700 K, at no pressure. r²SCAN relaxed the cells to zero pressure, though a cube keeps a shear stress of about 1 GPa, and aged them: it put a vacancy (neutral, and +2) or a proton at each O, or a hydride beside each metal atom, relaxed, undid that and relaxed again, and kept any form that was over 0.04 eV lower with no O–O or metal–metal bond. A wider search can still find lower ones. A sputtered or ALD film isn't made so, and its structure may differ.", "known_errors": "At 34 sites r²SCAN's search was repeated with twice the effort and another seed. Of their 60 forms, 49 kept their energy within 0.05 eV. Seven came out lower, by up to 0.4 eV (about 30% of r²SCAN's gap), and four higher, by up to 0.75. Forms in five compositions were relaxed again in cells eight times as large, in r²SCAN at the lower cutoff and with no new search. Some bare vacancies then gave their electrons to the band, and fell by 0.4 to 1.5 eV (30% of r²SCAN's gap or more), so the small cell can hold forms that a film wouldn't. They were all three neutral ones whose filled level lay within 0.3 eV of the conduction edge, three of 13 from there to 0.7, and seven of nine at +1 within 0.6, but none of 13 deeper forms. With electrons kept at the defect, 39 levels moved by 0.05 eV (root mean square; 4% of that gap), and 81 formation energies by 0.06, but 20 others, in which more than five atoms move over 0.5 Å, by 0.18 (15%). At the same structures, 16 r²SCAN levels differed in VASP by 0.04 eV, and 40 formation energies by 0.07 (root mean squares; 3 and 5% of the gap). From each method's conduction edge, 29 levels lay on average 0.57 eV higher in r²SCAN than in the RPA with G₀W₀'s edge, and 0.40 higher in HSE06 (19 and 14% of G₀W₀'s gap). DD-PBE0's and HISS's differed from the RPA's by 2 and 5% of it (root mean squares), though their gaps are 17% wider. Those tests were made before the hydroxyl was searched at −1. With about twice the starts its energy stayed within 0.05 eV at 17 of 24 sites, fell at six, by up to 0.3 eV (about 25% of r²SCAN's gap), and rose at one, by 0.4. A site then also starts from the whole cell's other minima, which lowered about one in eight, by a median of 0.3 eV and up to 1.2. Others may be missed by as much. In cells eight times as large, 20 forms with two electrons trapped beside one H were relaxed again too. Five of the nine whose filled level lay over r²SCAN's conduction edge or within 0.3 eV of it gave them to the band, but none of 11 deeper ones. With their electrons kept, their levels moved by 0.05 eV (root mean square; 3% of r²SCAN's gap). With the hydroxyl, 13 r²SCAN levels differed in VASP by 0.02 eV (2% of the gap), and 11 lay on average 0.57 eV over the RPA's, HSE06's 0.36 over, DD-PBE0's 0.04 under and HISS's 0.06 over (19, 12, 1 and 2% of G₀W₀'s gap). The correction for images puts its whole charge at the H, which by a model of two point charges lowers its level by about 0.02 eV.", "lab_check": "We found no measured thermodynamic level or formation energy of this defect in an amorphous film, so those and their trends with composition are unchecked. r²SCAN and HSE06 make H a shallow donor in crystalline ZnO, In₂O₃ and β-Ga₂O₃, as H or muonium is observed to be, while DD-PBE0 and HISS put its (+1/−1) level 0.3 eV under β-Ga₂O₃'s conduction edge. In dense amorphous InGaZnO₄ each method makes the lowest H⁺ stabler than the lowest H⁻ up to the conduction edge, in all eight cells, and in HSE06 no neutral atom was stable at any of 58 sites, as measured carriers and muons imply. A hydroxyl beside two trapped electrons, which was searched after that check, is stabler than the cell's lowest H⁺ at the edge in one of them in DD-PBE0 and HISS, and in none in r²SCAN or HSE06. With no bar set, H⁻'s filled level there (at the 50 or so sites where it stood out from the valence band) was on average 27% shallower in HSE06 than a measured state that grows with H but may be OH's, and 3 to 6% deeper in HISS and DD-PBE0. Five of hydrogen's harmonic wavenumbers in crystalline ZnO and In₂O₃ were 5.3% from measured ones in r²SCAN (root mean square, with the stretches' anharmonicity taken out), which just misses our bar of 5%. HSE06's gap of amorphous InGaZnO₄ is 21% under measured ones, and DD-PBE0's and HISS's are 8 to 9% over.", "cell": {"atoms": "In12 Ga48 Zn12 O102", "side_Å": 13.08, "film's_density_g/cm³": 5.53}, "site": "cell 6, site 136, an O that was chosen at random, apart from its cell's others", "cell's_gap_eV": {"r²SCAN": 1.68, "HSE06": 2.82, "DD-PBE0": 3.96, "HISS": 3.75, "HSE06, relaxed": 2.9}, "calculated_static_permittivity_in_the_correction": 11.9, "charges": [{"charge": "+1", "starting_structures": "56, of which 11 went to another place or bonding", "hydrogen_is": "a hydroxyl", "hydrogen": [{"nearest_O_Å": 0.974, "next_O_Å": 2.26, "between_those_O_Å": 3.2, "nearest_O's_metals": "Ga at 1.93 Å (4 O), In at 2.21 Å (5 O)", "Bader_charge_e": 0.6}], "from_the_chosen_site_Å": 2.71, "film's_change": {"furthest_move": "O by 1.14 Å", "move_over_0.5_Å": "4 O, 1 Ga and 1 Zn", "bonds_broken": "3 Ga–O and 1 Zn–O", "bonds_made": "1 In–O, 2 Ga–O and 2 Zn–O"}, "atoms_within_3.5_Å_xyz": "H 0.00 0.00 0.00; O -0.86 0.15 0.44; O 2.18 0.24 -0.56; Ga -2.11 -1.00 -0.48; Ga 2.20 -1.19 0.59; O 0.80 -2.37 0.60; In -0.80 2.32 0.82; O -1.74 -0.32 -2.17; O 1.69 -0.42 2.20; Zn 0.12 -1.58 2.35; O -0.48 2.70 -1.24; In -0.89 1.40 -2.85; O -1.77 -2.04 2.22", "H's_wavenumbers_cm⁻¹": [3597, 1027, 663], "formation_energy_eV": {"r²SCAN": -0.31, "HSE06": 0.06, "DD-PBE0": 0.55, "HISS": 0.48, "HSE06, relaxed": 0.09}, "of_which_the_images'_correction_in_r²SCAN_eV": 0.11, "a_lower_form_one_hop_away": {"hop": "the proton moves to another O", "barrier_in_r²SCAN_eV": 0.3, "formation_energy_eV": {"r²SCAN": -0.93, "HSE06": -0.68, "DD-PBE0": -0.21, "HISS": -0.32, "HSE06, relaxed": -0.65}}}, {"charge": "0", "searched_without": "any start from the hydroxyl beside trapped electrons, which with one electron may be a form too, and the lowest", "starting_structures": "2, of which 2 gave electrons to the conduction band", "no_form": "r²SCAN found none here, and the hybrids weren't tried."}, {"charge": "−1", "searched_as": "H⁻ on metal", "starting_structures": "45, of which 7 went to another place or bonding, 1 gave electrons to the conduction band and 1 trapped their charge elsewhere in the film", "hydrogen_is": "H on metal", "hydrogen": [{"nearest_O_Å": 2.439, "its_metals": "Zn at 1.67 Å (4 O), In at 1.82 Å (5 O)", "Bader_charge_e": -0.44}], "from_the_chosen_site_Å": 2.02, "film's_change": {"furthest_move": "Zn by 1.58 Å", "move_over_0.5_Å": "2 Zn, 6 O, 5 Ga and 1 In", "bonds_broken": "6 Ga–O and 2 Zn–O", "bonds_made": "2 In–O, 5 Ga–O and 2 Zn–O"}, "atoms_within_3.5_Å_xyz": "H 0.00 0.00 0.00; Zn 1.49 0.27 -0.70; In -1.66 0.74 -0.07; O 1.90 -1.40 0.61; O 1.09 -1.30 -1.90; O -0.54 2.47 0.62; O -1.53 0.59 2.19; O -2.51 -1.17 -0.52; Ga -0.09 1.72 2.24; Ga 1.20 -2.60 -0.60; O 1.28 2.06 -1.67; O 1.44 0.80 2.52; O -1.68 1.44 -2.11; Ga 0.70 3.30 -0.43; O 3.26 1.04 -0.16; In 1.76 -1.34 2.62", "H's_wavenumbers_cm⁻¹": [1815, 893, 631], "highest_filled_Kohn–Sham_level_with_over_8%_on_H,_where_near_or_over_the_valence_edge_eV": {"r²SCAN": -1.33, "HSE06": -2.3, "DD-PBE0": -3.4, "HISS": -3.1, "HSE06, relaxed": -2.34}, "formation_energy_eV": {"r²SCAN": 0.98, "HSE06": 0.77, "DD-PBE0": 0.24, "HISS": 0.25, "HSE06, relaxed": 0.74}, "of_which_the_images'_correction_in_r²SCAN_eV": 0.1, "a_lower_form_one_hop_away": {"hop": "from H on metal to a hydroxyl", "barrier_in_r²SCAN_eV": 1.49, "formation_energy_eV": {"r²SCAN": 0.16, "HSE06": -0.02, "DD-PBE0": -0.44, "HISS": -0.16, "HSE06, relaxed": -0.05}}}, {"charge": "−1", "searched_as": "a hydroxyl beside two trapped electrons", "starting_structures": "97, of which 25 gave electrons to the conduction band, 12 trapped their charge elsewhere in the film and 22 went to another place or bonding", "hydrogen_is": "a hydroxyl", "hydrogen": [{"nearest_O_Å": 1.002, "next_O_Å": 1.77, "between_those_O_Å": 2.73, "nearest_O's_metals": "Ga at 1.97 Å (4 O), Ga at 2.04 Å (4 O), Zn at 2.09 Å (4 O)", "Bader_charge_e": 0.62}], "trapped_electrons": {"of_the_highest_filled_level": "In with 3 O has 29% (and gains 0.86 e), Ga with 4 O has 10% (and gains 0.27 e)", "closest_of_those_metals": "In–Ga at 2.80 Å, against 3.21 in the perfect film"}, "from_the_chosen_site_Å": 3.1, "film's_change": {"furthest_move": "O by 1.39 Å", "move_over_0.5_Å": "3 O and 1 Ga", "bonds_broken": "2 In–O and 1 Ga–O", "bonds_made": "2 Ga–O"}, "atoms_within_3.5_Å_xyz": "H 0.00 0.00 0.00; O 0.57 0.27 -0.77; O -0.98 0.10 1.47; Ga 1.10 2.06 -0.11; O 1.50 -1.80 0.60; Zn -0.42 -0.26 -2.53; Ga 2.37 -0.70 -0.81; O 1.77 1.45 1.51; In -0.73 -2.08 1.72; Zn 0.33 0.73 2.74; Ga -2.58 0.94 1.25; O -0.52 2.98 -0.15; O -2.04 -2.31 0.17; O -2.85 1.30 -0.54; O -0.98 1.55 -2.72; Ga -1.82 2.54 -1.42; O 0.76 -1.26 3.16", "H's_wavenumbers_cm⁻¹": [3055, 1142, 980], "trapped_electrons'_Kohn–Sham_level_eV": {"r²SCAN": -0.77, "HSE06": -1.43, "DD-PBE0": -2.43, "HISS": -1.96, "HSE06, relaxed": -1.46}, "formation_energy_eV": {"r²SCAN": 0.56, "HSE06": 0.39, "DD-PBE0": -0.03, "HISS": 0.28, "HSE06, relaxed": 0.35}, "of_which_the_images'_correction_in_r²SCAN_eV": 0.08, "relaxed_at_+1,_in_r²SCAN_at_the_lower_cutoff": {"over_the_form_given_at_+1_eV": 0.67, "film's_furthest_atom_from_its_first_place_Å": 1.91}}], "level_(+1/−1)_from_the_conduction_edge_eV": {"r²SCAN": 0.43, "HSE06": 0.17, "DD-PBE0": -0.29, "HISS": -0.11, "HSE06, relaxed": 0.13}, "that_level_with_each_form_at_−1_eV": {"searched as H⁻ on metal": {"r²SCAN": 0.64, "HSE06": 0.36, "DD-PBE0": -0.16, "HISS": -0.11, "HSE06, relaxed": 0.33}, "searched as a hydroxyl beside two trapped electrons": {"r²SCAN": 0.43, "HSE06": 0.17, "DD-PBE0": -0.29, "HISS": -0.1, "HSE06, relaxed": 0.13}}, "that_level_with_the_lower_forms_one_hop_away_eV": {"r²SCAN": 0.55, "HSE06": 0.33, "DD-PBE0": -0.12, "HISS": 0.08, "HSE06, relaxed": 0.3}, "stable_charge_at_the_conduction_edge,_before_any_hop": {"r²SCAN": "+1", "HSE06": "+1", "DD-PBE0": "−1", "HISS": "−1", "HSE06, relaxed": "+1"}, "those_methods_agree_on_it": false, "notes": ["At charge +1, the film doesn't go back once the defect is undone, but in r²SCAN stays 0.09 eV over where it began.", "In the first form at −1, a start whose charge was trapped further off, and so doesn't count as this defect's, lay 0.8 eV lower in the search.", "In HISS, the other charge is the stable one after that hop.", "In the second form at −1, a start whose charge was trapped further off, and so doesn't count as this defect's, lay 1.1 eV lower in the search.", "In the second form at −1, the film doesn't go back once the defect is undone, but in r²SCAN stays 0.10 eV over where it began."], "note_on_the_runs": "A run of rough relaxations has up to four, with the time of all and the steps of the longest.", "run_times": ["rough r²SCAN relaxations of a search, in our DFT code, 61 runs (174 to 175 atoms): 77 to 1,833 s each on 4 vCPUs (AMD EPYC, AMD EPYC 9755, Intel Xeon).", "relaxations with a learned potential, and not DFT, 2 runs (175 atoms): 5 s each on one shared H100.", "r²SCAN relaxation and single point, in our DFT code, 7 runs (174 to 175 atoms): 212 to 720 s each on 8 vCPUs (AMD EPYC, AMD EPYC 9755, Intel Xeon).", "single points in HSE06, DD-PBE0, HISS, with the search for lower states, in our DFT code, 3 runs (175 atoms): 39 to 45 s each on one H100.", "HSE06 relaxation and single point, in our DFT code, 2 runs (175 atoms): 23 to 32 s each on one H100.", "r²SCAN force constants by finite differences, in our DFT code, 3 runs (175 atoms): 161 to 902 s each on 8 vCPUs (AMD EPYC, AMD EPYC 9755, Intel Xeon).", "HSE06 relaxation and single point, in our DFT code, 2 runs (174 to 175 atoms): 754 to 1,206 s each on 16 vCPUs (Intel Xeon, Intel Xeon 6975P-C).", "the molecule H₂ in each method, in our DFT code (2 atoms): 68 s on one H200.", "single points in HSE06, DD-PBE0, HISS, with the search for lower states, in our DFT code (174 atoms): 970 s on 16 vCPUs (AMD EPYC).", "single points in r²SCAN, HSE06, DD-PBE0, HISS, with the search for lower states, in our DFT code (174 atoms): 3,591 s on 32 vCPUs (AMD EPYC).", "single points in HSE06, with the search for lower states, in our DFT code (174 atoms): 40 s on one H100."]}